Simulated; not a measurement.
{"formula": "YPdSn", "space_group": "P-62m", "property": "electron–phonon coupling and superconductivity", "method": {"name": "Harmonic phonons and their coupling to the electrons by linear response in PBEsol, with spin–orbit coupling, and then the isotropic Eliashberg equations, with an assumed μ* of 0.13, the conventional value (arXiv:cond-mat/9604124), which we take at the phonons' root mean square energy", "program": "dft", "known_error": "In our tests on 11 heavy superconductors it gave 0.4 to 3.4 times the measured transition temperatures, and typically 0.8 times."}, "notes": ["The mesh of phonons stands for a supercell 12 Å wide. The electrons' smearing of 0.4 eV, with which the phonons were calculated, can hide a weak charge-density wave. For the sums over the Fermi surface, the phonons and their coupling were interpolated onto a much denser mesh.", "With an eighth of the points on the mesh for the Fermi surface, λ comes out within 1%. The full mesh's density of states is within 3% of the converged one. The phonons' own mesh wasn't refined. At q = (0, 0, 0.5) and q = (0.5, 0, 0.5) in the reciprocal axes of the cell that is given, where a distortion would double the primitive cell, the phonons are merely interpolated, so an instability there could be missed.", "A transition temperature of zero means that none was found down to 0.1 K.", "It's in PBEsol since we don't run r²SCAN's linear response with spin–orbit coupling."], "caution": "Some of these results are doubtful; see the notes after them.", "structure": {"cell": {"a": 7.493, "c": 4.02}, "sites": [["Y", "3f", 0.4072, 0, 0], ["Pd", "1a", 0, 0, 0], ["Pd", "2d", "1/3", "2/3", 0.5], ["Sn", "3g", 0.7427, 0, 0.5]], "relaxed_in": "r²SCAN", "starting_structure": "a calculated one from the Materials Cloud three-dimensional crystals database, as copied in the data set Massive Atomic Diversity"}, "values": {"electron_phonon_coupling_lambda": 0.21, "lambda_by_the_element_that_moves": {"Y": 0.06, "Pd": 0.09, "Sn": 0.07}, "three_lowest_branches_share_of_lambda_percent": 32, "most_strongly_coupled_share_of_the_zone_that_gives_half_of_lambda_percent": 39, "superconducting_temperature_K": 0.0, "superconducting_temperature_at_other_mu_star_K": {"0.10": 0, "0.16": 0}, "superconducting_temperature_anisotropic_K": 0.0, "sommerfeld_coefficient_with_phonon_enhancement_mJ_per_K2_per_mol_of_formula_units": 3.1, "states_of_both_spins_at_fermi_level_per_eV_per_atom": 0.36, "plasma_energy_eV": 2.9, "root_mean_square_fermi_speed_1e6_m_per_s": 0.43, "coupling_weighted_logarithmic_mean_phonon_energy_meV": 11, "coupling_weighted_root_mean_square_phonon_energy_meV": 14, "lambda_times_mean_square_phonon_energy_meV2": 40, "phonon_energy_below_which_half_of_lambda_lies_meV": 12, "highest_phonon_energy_meV": 25}, "ground_state": {"method": "r²SCAN", "program": "dft", "energy_above_hull_meV_per_atom": 5, "magnetic_order": "none"}, "notes_on_the_results": {"notes": ["The values aren't for the structure given, but for the one to which it relaxes again in PBEsol without spin–orbit coupling, where its volume is 2.9% smaller.", "The remaining notes are on the crystal's structure and ground state.", "The crystal lies 5 meV per atom above another structure of this formula, one from the Materials Project in space group Pnma."]}, "run_times": {"this_property": ["PBEsol single point, 2 runs (9 atoms): 8 s (54 k-points) and 18 s (637 k-points) on 4 vCPUs (Intel Xeon).", "PBEsol relaxation (9 atoms, 225 k-points, 5 steps): 14 s on 4 vCPUs (Intel Xeon).", "PBEsol+SOC DFPT electron–phonon coupling with its ground state, Boltzmann resistivity and Eliashberg equations (9 atoms, 324 k-points, 12-point q-mesh, 6,144-point fine k- and q-mesh): 36 min on 60 vCPUs (Intel Xeon).", "Together these used 36 vCPU-hours."]}}